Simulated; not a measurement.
{"formula": "Sr6AgZn", "space_group": "I4/mmm", "property": "electric field gradients and quadrupole couplings", "method": {"name": "r²SCAN", "program": "dft", "known_error": "In our tests on 74 crystals, 83 quadrupole couplings of various elements lay typically 10% from the measured ones, and within 25% four times in five, though small ones can be far off."}, "notes": ["The gradients are for atoms at rest. Vzz is the tensor's principal value of largest size. A coupling is the size of eQVzz/h, for the isotope's tabulated quadrupole moment Q (Stone, IAEA, INDC(NDS)-0833, 2021). A site's number counts its element's sites in the structure's order."], "caution": "Some of these results are doubtful; see the notes after them.", "structure": {"cell": {"a": 5.674, "c": 20.897}, "sites": [["Sr", "4e", 0, 0, 0.2507], ["Sr", "8g", 0, 0.5, 0.0894], ["Ag", "2a", 0, 0, 0], ["Zn", "2b", 0, 0, 0.5]], "relaxed_in": "r²SCAN", "starting_structure": "a calculated one from the Alexandria database"}, "values": {"sites": {"Sr1": {"Vzz_1e21_V_per_m2": -2.22, "asymmetry": 0.0, "isotope": "87Sr", "quadrupole_coupling_size_MHz": 16.4, "highest_NQR_line_MHz": 2.73}, "Sr2": {"Vzz_1e21_V_per_m2": -0.23, "asymmetry": 0.89, "isotope": "87Sr", "quadrupole_coupling_size_MHz": 1.71, "highest_NQR_line_MHz": 0.265}, "Ag": {"Vzz_1e21_V_per_m2": 1.38, "asymmetry": 0.0}, "Zn": {"Vzz_1e21_V_per_m2": 0.35, "asymmetry": 0.0, "Vzz_axis": "along c", "isotope": "67Zn", "quadrupole_coupling_size_MHz": 1.03, "highest_NQR_line_MHz": 0.31}}}, "ground_state": {"method": "r²SCAN", "program": "dft", "energy_above_hull_meV_per_atom": 34, "magnetic_order": "none"}, "notes_on_the_results": {"notes": ["At Zn, a coarser mesh of k-points changes the gradient by 15%.", "At Sr1, Sr2 and Ag, a coarser mesh of k-points may change the gradient by up to a quarter, or by 0.04 × 10²¹ V/m² where it is small.", "Where the asymmetry is near 1, Vzz's sign and axis say little."]}, "run_times": {"this_property": ["r²SCAN single point with electric field gradients (8 atoms, 1,200 k-points): 21 s on 16 vCPUs (AMD EPYC).", "r²SCAN single point with electric field gradients (8 atoms, 576 k-points): 25 s on 4 vCPUs (AMD EPYC).", "Together these used 7.3 vCPU-minutes."]}}